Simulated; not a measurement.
{"subject": "A step of wet etching: the Ti–O bond of Ti(OH)₃–OSi(OH)₃, attacked in water by HCl, with 3 further water molecules", "context": "The cluster is a free molecule that stands for one site of a silicate of Ti, with no lattice to hold it. A metal starts with at most four neighbours here, fewer than it has in many solids, and so may react far more easily than its film. Its levels include its uptake of water, which is taken to be fast, so they aren't like for like with a nonmetal's. It can take up only the case's own few waters, which it shares with any second metal, so it may still have too few. The etchant is met in hydrochloric acid and the SC-2 clean. Clusters and etchants are crossed systematically, so this needn't be a workable etch, and one step's rate isn't a film's etch rate.", "cluster_smiles": "O[Si](O)(O)[O:2][Ti:1]([OH])([OH])[OH]", "etchant_smiles": "[ClH:3]", "numbered_atoms": "1 is the centre, 2 leaves it, and 3 or an atom like it attacks. Protons on N, O, S and halogens are free to move, so the names are of the starting forms.", "total_charge": 0, "method": {"search": "A learned potential (OrbMol-v2), with a correction for the solvent that we fitted to DFT, searched at random for the complexes, intermediates and saddles, with protons passing directly or by way of the other molecules. It kept only paths on which the named etchant breaks the named bond, though a water may bind the centre too, and which leave the cluster's other bonds whole. So an attack by another of the molecules, on another bond or on a capping group may be faster. It also left out structures with a further bridge to a metal, which can be much lower. Most of that search ran on a quicker network that we taught to copy the potential, which then refined the lowest. A second search tried more of the waters on each metal, and other ways of sharing them and their protons, at the minima and saddles of the likelier paths, and a third did so again at those that then seemed to decide the barrier. DFT converged those that seemed clearly lower, and ωB97M-V chose among them. B3LYP-D4 binds each of a metal's ligands about 10 kJ/mol more weakly than ωB97M-V. That, and its liking for H₃O⁺, were then allowed for in choosing those forms, the paths and the side wells. All structures are closed shells, so no path by way of radicals, or of the solid's own electrons and holes, was searched.", "structures_and_vibrations": "B3LYP-D4 in PySCF, in a C-PCM continuum of water with SMD's radii (but at least 2 Å for metals), then converged the lowest candidates, followed each saddle downhill to both its ends by relaxations in short steps, and gave the vibrations, by differences of its forces. Its basis is def2-SVP on H to F, and def2-TZVP on heavier atoms without the main groups' f functions, with diffuse functions on N, chalcogens and halogens. Every structure, vibration and energy here is from DFT or beyond. ", "energies": "Final energies are single points by PySCF, in the def2-TZVPD basis with density fitting, in SMD's continuum of water at 25 °C, with SMD18's radii for Br and I and at least 2 Å for each metal. Elements past Kr have def2's scalar-relativistic core potentials, and there is no other relativity, no spin–orbit coupling and no counterpoise correction. The second continuum is C-PCM, with 1.2 times the van der Waals radii (1.32 Å for H, and at least 2.4 Å for metals) and no surface tensions. The values in a vacuum are on the same structures. There most ions with two or more negative charges don't bind their last electrons, which only the basis holds in. CCSD(T) is a composite estimate of its basis limit in a vacuum, with ωB97M-V's solvation energy added: Hartree–Fock in quadruple zeta, MP2's correlation extrapolated from triple and quadruple zeta (both by PySCF), and Psi4's DLPNO-CCSD(T) less its local MP2 in triple zeta, with its normal cut-offs, but for a tight one on pairs and looser ones on triples. The bases are jun-cc-pV(n+d)Z for H, B to F and Al to Cl, cc-pwCVnZ for the d block, and aug-cc-pwCVnZ less its highest diffuse shell for the heavier p block, with core potentials from Cu on. The d block's outer cores and the heavier p block's d shells are correlated, and other cores are frozen. On 14 small reactions of ours, the local approximation was 0.014 eV (0.6% of their mean size) from canonical CCSD(T) on average, and at most 0.04 eV (3%), and bound every complex a little too weakly.", "charges_and_bond_orders": "Charges, Wiberg's bond orders (both in intrinsic atomic orbitals) and frontier levels are ωB97M-V's in SMD. Atoms are numbered by their lines in that point's own structure, and angles are in degrees.", "free_energies": "A free energy adds to each method's energy the zero-point and thermal terms of a rigid rotor and harmonic oscillator, with Grimme's free-rotor entropy for soft modes, at 1 mol/L. Each state is the lowest arrangement that was found for it, with no symmetry number or entropy of conformers, so values are for one bond. Changes of conformer and of hydrogen bonds, the moves of protons away from an intermediate's centre or within the reactants' and products' complexes, and a metal's uptake of water are all taken to be fast.", "barriers_and_rates": "The barrier is the largest rise in free energy along the path, from the separate reactants, their complex, or any intermediate that is reached before that rise's top. B3LYP-D4, with estimated thermal terms, judges which minima off the path are so reached. But where such a minimum seemed deep enough to raise the barrier, and its way in lay within about 30 kJ/mol of that top, ωB97M-V at 25 °C settles it for all methods. Every method's barrier is along the path that is lowest by ωB97M-V, which needn't be its own lowest. Rates are Eyring's, with no tunnelling or recrossing. The continuum is that of pure water at 25 °C at every temperature, which is a rough stand-in for a hot or concentrated bath, and its own entropy is counted in the energy. Bringing molecules together costs a gas's entropy here, so a barrier from the separate reactants probably grows too fast with temperature, by roughly 15 kJ/mol in 100 K, and these rates give no reliable activation energy."}, "known_errors": "These calculations missed their check against measurements, in every method. On 31 measured rates of molecules in water, ωB97M-V's barriers are 13 kJ/mol (17%) off on average, which is over a hundredfold in rate. It orders 49 of 53 clearly different pairs of molecules' rates rightly, but its differences are about as far off as the measured ones are large. Against 19 etch rates of Si, Ge and their compounds, each taken as one site's barrier, it's 27 kJ/mol (30%) off, and orders only 16 of 21 clear pairs rightly, so it doesn't predict selectivities. Its 22 activation energies are 30 kJ/mol (51%) too low on average. No molecule tested an oxidation, fluoride's attack on Si, or any bond of Si or Ge but Si–O, and nothing tested HfO₂, ZrO₂, a low-k film or any III–V compound but AlN. For metals, ωB97M-V's barriers are 15 kJ/mol (29%) too low on average for eight exchanges on dissolved Al and Ga. Against nine etch rates of metals' oxides they are 44 (54%) too low, and order only 8 of 14 clear pairs rightly. In our own tests, three new searches in place of the one, with an earlier and less thorough way of following them up, moved 102 barriers by 4 kJ/mol (6%) on average, 13 of them by over 10, and by at most 26. Converging and vibrating the structures again in a triple-zeta basis on every atom moved 21 smaller cases' barriers by 1.2 kJ/mol (1.4%) on average, and by at most 4. The forces leave out the grid's response. Adding it, on a finer grid, moved 34 structures' free energies by 0.3 kJ/mol on average (0.4% of a typical barrier), and by at most 3.", "separate_reactants": {"about": "The zero of every level is the cluster alone at 1 mol/L, and the etchant together with its waters at 1 mol/L, each in the continuum. That leaves out the coming together of Cl⁻ and H₃O⁺ from a dilute bath, whose free energy is +22 kJ/mol by ωB97M-V at 1 mol/L, from three waters round each. Its metal has taken up no more water there, so the other levels include any that it then binds.", "cluster": {"centre": "Ti6", "centre's_charge": 1.55, "centre's_neighbours": [{"atoms": "Ti6–O5", "group": "O(Si), which leaves", "length_ang": 1.827, "bond_order": 0.88, "charge": -0.91, "hydrogen_bonds_accepted": 0}, {"atoms": "Ti6–O7", "group": "OH", "length_ang": 1.817, "bond_order": 0.98, "charge": -0.79, "hydrogen_bonds_accepted": 0, "angle_from_the_leaving_atom": 112}, {"atoms": "Ti6–O8", "group": "OH", "length_ang": 1.827, "bond_order": 0.93, "charge": -0.79, "hydrogen_bonds_accepted": 1, "angle_from_the_leaving_atom": 101}, {"atoms": "Ti6–O9", "group": "OH", "length_ang": 1.805, "bond_order": 1.03, "charge": -0.77, "hydrogen_bonds_accepted": 0, "angle_from_the_leaving_atom": 113}], "highest_filled_eV": -11.263, "lowest_empty_eV": 0.496}, "etchant_with_its_waters": {"molecules": "Cl⁻ + H₃O⁺ + 2 H₂O", "highest_filled_eV": -9.665}}, "mechanism": "binding first: the metal takes a new group, beside its waters or in place of one, and the bond breaks afterwards", "lowest_path_found": [{"point": "the reactants' complex", "molecules": "SiTiH₁₁O₉⁺ + Cl⁻ + H₂O", "free_energy_at_25_C_kJ_per_mol": {"ωB97M-V": -38.4, "PBE0-D3(BJ)": -23.9, "r²SCAN-D4": -32.1, "LC-ωPBE-D3(BJ)": -29.3, "ωB97M-V in C-PCM": -43.8}, "energy_without_thermal_terms_by_ωB97M-V_kJ_per_mol": -111.1, "centre": "Ti6", "centre's_charge": 1.5, "centre's_neighbours": [{"atoms": "Ti6–O5", "group": "O(Si), which leaves", "length_ang": 1.81, "bond_order": 0.98, "charge": -0.85, "hydrogen_bonds_accepted": 0}, {"atoms": "Ti6–O7", "group": "OH₂", "length_ang": 2.188, "bond_order": 0.28, "charge": -0.7, "hydrogen_bonds_accepted": 0, "angle_from_the_leaving_atom": 165}, {"atoms": "Ti6–O8", "group": "OH", "length_ang": 1.84, "bond_order": 0.95, "charge": -0.75, "hydrogen_bonds_accepted": 1, "angle_from_the_leaving_atom": 99}, {"atoms": "Ti6–O9", "group": "OH₂", "length_ang": 2.184, "bond_order": 0.29, "charge": -0.73, "hydrogen_bonds_accepted": 0, "angle_from_the_leaving_atom": 90}, {"atoms": "Ti6–O11", "group": "OH", "length_ang": 1.822, "bond_order": 1.02, "charge": -0.75, "hydrogen_bonds_accepted": 0, "angle_from_the_leaving_atom": 104}, {"atoms": "Ti6–O13", "group": "OH₂", "length_ang": 2.178, "bond_order": 0.3, "charge": -0.71, "hydrogen_bonds_accepted": 0, "angle_from_the_leaving_atom": 89}]}, {"point": "saddle 1", "what": "Between the two ends of its descents, Ti6–Cl10 forms.", "unstable_mode_per_cm": "136i", "that_mode_mostly_changes": ["Ti6–Cl10"], "free_energy_at_25_C_kJ_per_mol": {"ωB97M-V": -15.9, "PBE0-D3(BJ)": -5.4, "r²SCAN-D4": -11.7, "LC-ωPBE-D3(BJ)": -9.4, "ωB97M-V in C-PCM": -30.2}, "energy_without_thermal_terms_by_ωB97M-V_kJ_per_mol": -82.5, "centre": "Ti6", "centre's_charge": 1.47, "centre's_neighbours": [{"atoms": "Ti6–O5", "group": "O(Si), which leaves", "length_ang": 1.866, "bond_order": 0.79, "charge": -0.92, "hydrogen_bonds_accepted": 0}, {"atoms": "Ti6–O7", "group": "OH₂", "length_ang": 2.057, "bond_order": 0.43, "charge": -0.69, "hydrogen_bonds_accepted": 0, "angle_from_the_leaving_atom": 86}, {"atoms": "Ti6–O8", "group": "OH", "length_ang": 1.801, "bond_order": 1.09, "charge": -0.72, "hydrogen_bonds_accepted": 0, "angle_from_the_leaving_atom": 101}, {"atoms": "Ti6–O9", "group": "OH", "length_ang": 1.833, "bond_order": 1.0, "charge": -0.76, "hydrogen_bonds_accepted": 0, "angle_from_the_leaving_atom": 159}, {"atoms": "Ti6–Cl10", "group": "Cl", "length_ang": 2.921, "bond_order": 0.22, "charge": -0.73, "hydrogen_bonds_accepted": 1, "angle_from_the_leaving_atom": 82}, {"atoms": "Ti6–O11", "group": "OH₂", "length_ang": 2.11, "bond_order": 0.38, "charge": -0.7, "hydrogen_bonds_accepted": 0, "angle_from_the_leaving_atom": 89}]}, {"point": "intermediate 1", "what": "an intermediate with the bond whole, and a new group other than water on the metal", "molecules": "SiTiH₇O₇Cl + 3 H₂O", "free_energy_at_25_C_kJ_per_mol": {"ωB97M-V": -23.9, "PBE0-D3(BJ)": -16.9, "r²SCAN-D4": -18.2, "LC-ωPBE-D3(BJ)": -21.9, "ωB97M-V in C-PCM": -29.6}, "energy_without_thermal_terms_by_ωB97M-V_kJ_per_mol": -105.9, "centre": "Ti6", "centre's_charge": 1.35, "centre's_neighbours": [{"atoms": "Ti6–O5", "group": "O(Si), which leaves", "length_ang": 1.864, "bond_order": 0.78, "charge": -0.94, "hydrogen_bonds_accepted": 0}, {"atoms": "Ti6–O7", "group": "O", "length_ang": 1.652, "bond_order": 1.82, "charge": -0.68, "hydrogen_bonds_accepted": 1, "angle_from_the_leaving_atom": 111}, {"atoms": "Ti6–O8", "group": "OH₂", "length_ang": 2.129, "bond_order": 0.34, "charge": -0.71, "hydrogen_bonds_accepted": 0, "angle_from_the_leaving_atom": 85}, {"atoms": "Ti6–O9", "group": "OH₂", "length_ang": 2.105, "bond_order": 0.37, "charge": -0.71, "hydrogen_bonds_accepted": 0, "angle_from_the_leaving_atom": 90}, {"atoms": "Ti6–Cl10", "group": "Cl", "length_ang": 2.356, "bond_order": 0.67, "charge": -0.55, "hydrogen_bonds_accepted": 0, "angle_from_the_leaving_atom": 135}]}, {"point": "saddle 2", "what": "Between the two ends of its descents, H26 moves from O13 to O5.", "unstable_mode_per_cm": "549i", "that_mode_mostly_changes": ["O5–H26", "O13–H26"], "free_energy_at_25_C_kJ_per_mol": {"ωB97M-V": 3.2, "PBE0-D3(BJ)": 14.1, "r²SCAN-D4": 6.5, "LC-ωPBE-D3(BJ)": 2.3, "ωB97M-V in C-PCM": 6.7}, "energy_without_thermal_terms_by_ωB97M-V_kJ_per_mol": -58.3, "centre": "Ti6", "centre's_charge": 1.34, "centre's_neighbours": [{"atoms": "Ti6–O5", "group": "O(Si), which leaves", "length_ang": 2.04, "bond_order": 0.47, "charge": -0.92, "hydrogen_bonds_accepted": 1}, {"atoms": "Ti6–O7", "group": "O", "length_ang": 1.649, "bond_order": 1.89, "charge": -0.66, "hydrogen_bonds_accepted": 1, "angle_from_the_leaving_atom": 98}, {"atoms": "Ti6–O8", "group": "OH", "length_ang": 1.894, "bond_order": 0.78, "charge": -0.8, "hydrogen_bonds_accepted": 1, "angle_from_the_leaving_atom": 96}, {"atoms": "Ti6–O9", "group": "OH₂", "length_ang": 2.195, "bond_order": 0.3, "charge": -0.7, "hydrogen_bonds_accepted": 0, "angle_from_the_leaving_atom": 164}, {"atoms": "Ti6–Cl10", "group": "Cl", "length_ang": 2.515, "bond_order": 0.47, "charge": -0.63, "hydrogen_bonds_accepted": 1, "angle_from_the_leaving_atom": 87}, {"atoms": "Ti6–O11", "group": "OH₂", "length_ang": 2.585, "bond_order": 0.12, "charge": -0.76, "hydrogen_bonds_accepted": 0, "angle_from_the_leaving_atom": 88}], "other_changing_bonds": [{"atoms": "O5–H26", "length_ang": 1.247, "bond_order": 0.37}, {"atoms": "O13–H26", "length_ang": 1.174, "bond_order": 0.45}]}, {"point": "intermediate 2", "what": "an intermediate with the bond whole, and a new group other than water on the metal", "molecules": "SiTiH₉O₈Cl + 2 H₂O", "free_energy_at_25_C_kJ_per_mol": {"ωB97M-V": -7.3, "PBE0-D3(BJ)": 8.6, "r²SCAN-D4": 4.7, "LC-ωPBE-D3(BJ)": -5.8, "ωB97M-V in C-PCM": -14.3}, "energy_without_thermal_terms_by_ωB97M-V_kJ_per_mol": -79.6, "centre": "Ti6", "centre's_charge": 1.3, "centre's_neighbours": [{"atoms": "Ti6–O5", "group": "OH(Si), which leaves", "length_ang": 2.541, "bond_order": 0.11, "charge": -0.9, "hydrogen_bonds_accepted": 0}, {"atoms": "Ti6–O7", "group": "O", "length_ang": 1.641, "bond_order": 1.96, "charge": -0.66, "hydrogen_bonds_accepted": 0, "angle_from_the_leaving_atom": 171}, {"atoms": "Ti6–O8", "group": "OH", "length_ang": 1.897, "bond_order": 0.78, "charge": -0.81, "hydrogen_bonds_accepted": 1, "angle_from_the_leaving_atom": 80}, {"atoms": "Ti6–O9", "group": "OH₂", "length_ang": 2.218, "bond_order": 0.27, "charge": -0.73, "hydrogen_bonds_accepted": 0, "angle_from_the_leaving_atom": 78}, {"atoms": "Ti6–Cl10", "group": "Cl", "length_ang": 2.398, "bond_order": 0.61, "charge": -0.59, "hydrogen_bonds_accepted": 0, "angle_from_the_leaving_atom": 85}, {"atoms": "Ti6–O12", "group": "OH₂", "length_ang": 2.116, "bond_order": 0.34, "charge": -0.72, "hydrogen_bonds_accepted": 0, "angle_from_the_leaving_atom": 76}]}, {"point": "saddle 3", "what": "Between the two ends of its descents, Ti6–O5 breaks.", "unstable_mode_per_cm": "19, which isn't imaginary", "that_mode_mostly_changes": ["O5–Ti6"], "free_energy_at_25_C_kJ_per_mol": {"ωB97M-V": -2.5, "PBE0-D3(BJ)": 11.7, "r²SCAN-D4": 8.2, "LC-ωPBE-D3(BJ)": -1.1, "ωB97M-V in C-PCM": -5.4}, "energy_without_thermal_terms_by_ωB97M-V_kJ_per_mol": -77.0, "centre": "Ti6", "centre's_charge": 1.3, "centre's_neighbours": [{"atoms": "Ti6–O5", "group": "OH(Si), which leaves", "length_ang": 2.649, "bond_order": 0.09, "charge": -0.9, "hydrogen_bonds_accepted": 0}, {"atoms": "Ti6–O7", "group": "O", "length_ang": 1.639, "bond_order": 1.97, "charge": -0.65, "hydrogen_bonds_accepted": 0, "angle_from_the_leaving_atom": 176}, {"atoms": "Ti6–O8", "group": "OH", "length_ang": 1.9, "bond_order": 0.77, "charge": -0.81, "hydrogen_bonds_accepted": 1, "angle_from_the_leaving_atom": 81}, {"atoms": "Ti6–O9", "group": "OH₂", "length_ang": 2.14, "bond_order": 0.32, "charge": -0.72, "hydrogen_bonds_accepted": 0, "angle_from_the_leaving_atom": 80}, {"atoms": "Ti6–Cl10", "group": "Cl", "length_ang": 2.398, "bond_order": 0.61, "charge": -0.58, "hydrogen_bonds_accepted": 0, "angle_from_the_leaving_atom": 76}, {"atoms": "Ti6–O12", "group": "OH₂", "length_ang": 2.138, "bond_order": 0.33, "charge": -0.71, "hydrogen_bonds_accepted": 0, "angle_from_the_leaving_atom": 79}]}, {"point": "the products' complex", "molecules": "TiH₇O₅Cl + SiH₄O₄ + H₂O", "free_energy_at_25_C_kJ_per_mol": {"ωB97M-V": -12.4, "PBE0-D3(BJ)": 3.2, "r²SCAN-D4": -2.6, "LC-ωPBE-D3(BJ)": -8.2, "ωB97M-V in C-PCM": -18.1}, "energy_without_thermal_terms_by_ωB97M-V_kJ_per_mol": -82.9, "centre": "Ti6", "centre's_charge": 1.32, "centre's_neighbours": [{"atoms": "Ti6–O5", "group": "OH(Si), which leaves", "length_ang": 4.021, "bond_order": 0, "charge": -0.89, "hydrogen_bonds_accepted": 1}, {"atoms": "Ti6–O7", "group": "O", "length_ang": 1.657, "bond_order": 1.84, "charge": -0.65, "hydrogen_bonds_accepted": 1}, {"atoms": "Ti6–O8", "group": "OH", "length_ang": 1.893, "bond_order": 0.81, "charge": -0.79, "hydrogen_bonds_accepted": 1}, {"atoms": "Ti6–O9", "group": "OH₂", "length_ang": 2.159, "bond_order": 0.32, "charge": -0.73, "hydrogen_bonds_accepted": 0}, {"atoms": "Ti6–Cl10", "group": "Cl", "length_ang": 2.372, "bond_order": 0.67, "charge": -0.56, "hydrogen_bonds_accepted": 0}, {"atoms": "Ti6–O11", "group": "OH₂", "length_ang": 2.516, "bond_order": 0.13, "charge": -0.76, "hydrogen_bonds_accepted": 0}, {"atoms": "Ti6–O12", "group": "OH₂", "length_ang": 2.176, "bond_order": 0.3, "charge": -0.72, "hydrogen_bonds_accepted": 0}]}], "barrier": {"at_25_C_kJ_per_mol": {"ωB97M-V": 41.6, "PBE0-D3(BJ)": 38.0, "r²SCAN-D4": 40.2, "LC-ωPBE-D3(BJ)": 31.6, "ωB97M-V in C-PCM": 50.5}, "range_over_the_methods_kJ_per_mol": 18.9, "that_range_as_percent_of_ωB97M-V's_barrier": 45, "by_ωB97M-V_it_runs": "from the reactants' complex to saddle 2", "its_parts_by_ωB97M-V_kJ_per_mol": {"energy_in_a_vacuum": 31.2, "the_continuum": 21.6, "zero_point_energy": -10.0, "thermal_enthalpy": -0.1, "minus_T_times_entropy": -1.1}, "the_same_rise_by_the_structures'_B3LYP-D4_kJ_per_mol": 38.1}, "rates": [{"celsius": 25, "barrier_by_ωB97M-V_kJ_per_mol": 41.6, "log10_of_the_rate_per_second_with_1_mol_per_L_of_etchant_with_its_parts_together": {"ωB97M-V": 5.5, "PBE0-D3(BJ)": 6.1, "r²SCAN-D4": 5.7, "LC-ωPBE-D3(BJ)": 7.3, "ωB97M-V in C-PCM": 3.9}}, {"celsius": 80, "barrier_by_ωB97M-V_kJ_per_mol": 41.8, "log10_of_the_rate_per_second_with_1_mol_per_L_of_etchant_with_its_parts_together": {"ωB97M-V": 6.7, "PBE0-D3(BJ)": 7.2, "r²SCAN-D4": 6.8, "LC-ωPBE-D3(BJ)": 8.2, "ωB97M-V in C-PCM": 5.4}}], "net_reaction": {"about": "That bond's reaction with the neutral reagent, between separate molecules in the continuum with no explicit water, each at 1 mol/L but for water, which is pure. Against eight measured equilibria, ωB97M-V's net reactions are 28 kJ/mol (109%) too favourable for the four in which HF replaces a borate's OH, and 6 (47%) off on average for the rest.", "smiles": "Cl + O[Si](O)(O)[O][Ti]([OH])([OH])[OH] >> O[Si](O)(O)O + [OH][Ti]([OH])([OH])[Cl]", "free_energy_at_25_C_kJ_per_mol": {"ωB97M-V": -31.2, "PBE0-D3(BJ)": -33.8, "r²SCAN-D4": -33.5, "LC-ωPBE-D3(BJ)": -28.0, "CCSD(T)": -31.6, "ωB97M-V in C-PCM": -26.6}, "energy_without_thermal_terms_by_ωB97M-V_kJ_per_mol": -23.2}, "other_saddles_or_held_points": {"about": "These are the structures' own B3LYP-D4 energies, with no thermal terms, above the reactants' complex. None is on the paths above.", "list": [{"between": ["the products' complex", "intermediate 1"], "is_a_saddle": true, "energy_kJ_per_mol": 62.8, "changing_bonds_ang": ["O–Ti 2.92"]}]}, "starts_in_the_search": 10723, "doubts": ["Some of these results are doubtful; see the notes after them."], "series": ["M(OH)₃–OSi(OH)₃, in which what changes is the element M", "Ti(OH)₃–OSi(OH)₃ with each etchant"], "structures_ang": {"the separate cluster": ["O 0.521 -0.227 -2.953", "Si -0.075 0.520 -1.628", "O 0.066 2.094 -2.047", "O -1.636 0.092 -1.358", "O 0.772 0.167 -0.277", "Ti 0.505 -0.461 1.419", "O 1.384 -2.027 1.698", "O -1.304 -0.715 1.428", "O 1.057 0.700 2.686", "H 0.491 -1.194 -2.992", "H -0.253 2.767 -1.428", "H -1.828 -0.224 -0.451", "H 1.195 -2.852 1.221", "H -1.922 -0.311 2.059", "H 1.029 1.670 2.623"], "the reactants' complex": ["O 2.175 -2.057 1.114", "Si 1.665 -0.629 1.717", "O 1.761 -0.869 3.336", "O 2.625 0.622 1.294", "O 0.136 -0.311 1.239", "Ti -1.225 0.135 0.131", "O -2.529 0.450 -1.597", "O -1.162 1.965 0.325", "O 0.184 0.310 -1.529", "Cl 1.509 -2.471 -1.898", "O -2.727 -0.284 1.072", "O 1.479 2.418 -0.385", "O -1.233 -1.916 -0.599", "H 2.021 -2.227 0.153", "H 1.694 -0.095 3.914", "H 2.263 1.317 0.691", "H -2.083 0.416 -2.460", "H -1.828 2.535 -0.092", "H 0.822 1.042 -1.359", "H -3.315 -0.117 -1.670", "H -2.991 -1.193 1.287", "H -1.965 -2.171 -1.185", "H 0.570 2.586 -0.049", "H 1.843 3.272 -0.662", "H 0.714 -0.495 -1.749", "H -0.402 -2.237 -1.039"], "saddle 1": ["O -2.416 0.636 -0.794", "Si -1.546 -0.708 -0.487", "O -2.197 -1.635 0.712", "O -1.557 -1.538 -1.912", "O -0.050 -0.361 -0.004", "Ti 1.415 0.732 0.372", "O 1.014 0.337 2.350", "O 2.780 -0.401 0.060", "O 2.358 2.212 0.903", "Cl -0.645 2.803 0.424", "O 1.363 1.449 -1.612", "O -1.045 -1.030 3.153", "O 0.477 -0.251 -3.425", "H -2.004 1.457 -0.423", "H -3.128 -1.900 0.667", "H -1.378 -2.491 -1.892", "H 0.216 -0.200 2.672", "H 2.642 -1.312 -0.253", "H 1.973 3.066 1.155", "H 1.279 0.962 3.043", "H 1.035 0.797 -2.308", "H -0.229 -0.797 -3.015", "H -0.780 -1.841 3.613", "H -1.519 -1.331 2.343", "H 0.775 2.225 -1.660", "H 1.168 -0.880 -3.682"], "intermediate 1": ["O -1.038 -3.074 -0.344", "Si -0.146 -1.718 -0.553", "O 1.318 -2.133 -1.162", "O -1.047 -0.858 -1.635", "O 0.051 -0.870 0.812", "Ti 0.016 0.786 1.666", "O -0.219 2.009 0.580", "O 2.140 0.688 1.571", "O -2.029 0.531 2.098", "Cl 0.310 1.530 3.883", "O 2.739 0.232 -0.984", "O 0.469 1.404 -1.966", "O -3.241 0.130 -0.197", "H -0.739 -3.730 0.303", "H 1.988 -1.412 -1.145", "H -0.611 -0.023 -1.936", "H 3.609 0.440 -1.358", "H 2.643 1.437 1.929", "H -2.262 -0.160 2.739", "H 2.467 0.542 0.636", "H 2.078 0.774 -1.481", "H -2.561 0.344 1.260", "H 0.189 1.790 -1.098", "H 0.364 2.105 -2.627", "H -3.947 -0.535 -0.202", "H -2.540 -0.230 -0.789"], "saddle 2": ["O 2.924 -0.796 -2.135", "Si 2.206 -1.205 -0.727", "O 3.234 -0.972 0.526", "O 1.818 -2.780 -0.956", "O 0.848 -0.325 -0.422", "Ti -0.080 -0.071 1.377", "O 1.271 -0.004 2.321", "O -0.589 1.732 1.102", "O -1.529 -0.119 3.026", "Cl -0.429 -2.562 1.380", "O -2.328 -0.345 0.130", "O -1.516 2.610 -1.225", "O -0.333 0.611 -2.317", "H 3.402 0.044 -2.189", "H 2.796 -0.623 1.333", "H 1.130 -3.097 -0.339", "H -2.376 -1.249 -0.218", "H -0.070 2.421 1.546", "H -1.507 -0.903 3.599", "H -1.249 2.348 -0.298", "H -2.402 0.231 -0.647", "H -2.453 -0.035 2.733", "H -2.485 2.581 -1.242", "H -0.837 1.434 -1.974", "H 0.308 0.920 -2.980", "H 0.246 0.154 -1.404"], "intermediate 2": ["O 2.221 -0.788 -2.563", "Si 1.692 0.060 -1.269", "O 1.283 1.545 -1.852", "O 2.827 0.083 -0.111", "O 0.325 -0.514 -0.583", "Ti -0.213 -0.927 1.866", "O -0.770 -1.067 3.404", "O 1.378 0.088 2.060", "O -1.944 -1.872 0.853", "Cl 0.835 -3.058 1.532", "O -2.149 -0.651 -1.593", "O -1.384 0.756 1.343", "O -0.498 2.764 -0.112", "H 2.636 -1.651 -2.414", "H 1.923 2.061 -2.367", "H 2.430 0.127 0.811", "H -2.657 0.172 -1.676", "H -0.529 -0.511 -1.084", "H -2.162 -1.484 -0.029", "H 1.683 0.345 2.942", "H -2.338 -1.160 -2.397", "H -1.836 -2.825 0.705", "H -1.012 1.512 0.792", "H -1.888 1.155 2.069", "H -0.018 3.399 0.441", "H 0.162 2.442 -0.767"], "saddle 3": ["O 1.811 -1.469 -1.108", "Si 2.153 -0.436 0.098", "O 2.278 -1.148 1.558", "O 3.590 0.243 -0.294", "O 0.921 0.673 0.157", "Ti -1.216 0.443 1.704", "O -2.598 0.373 2.582", "O 0.035 -0.519 2.762", "O -1.427 -1.338 0.536", "Cl -0.386 2.643 2.173", "O -0.606 1.443 -2.303", "O -2.088 1.239 -0.078", "O -0.724 -1.269 -2.035", "H 0.902 -1.471 -1.499", "H 1.470 -1.004 2.134", "H 4.128 0.622 0.418", "H -0.818 2.066 -3.016", "H 1.119 1.564 0.492", "H -0.983 -2.120 0.899", "H -0.248 -0.904 3.604", "H 0.297 1.656 -2.012", "H -1.239 -1.331 -0.444", "H -1.555 1.355 -0.910", "H -2.934 0.846 -0.344", "H -0.768 -0.334 -2.345", "H -1.113 -1.821 -2.730"], "the products' complex": ["O 2.005 1.545 2.083", "Si 1.062 0.443 2.817", "O 1.303 0.678 4.415", "O 1.401 -1.098 2.414", "O -0.527 0.664 2.387", "Ti 0.836 -0.152 -1.307", "O 1.463 -1.268 -0.255", "O 1.471 1.442 -0.507", "O -1.028 0.167 -0.266", "Cl 2.313 -0.236 -3.161", "O -0.446 1.393 -2.824", "O -0.419 -1.528 -2.432", "O -2.505 -2.074 -0.798", "H 1.874 1.593 1.091", "H 0.844 0.111 5.052", "H 1.444 -1.279 1.436", "H 0.118 1.986 -3.344", "H 1.178 2.281 -0.898", "H -0.907 0.362 0.696", "H -1.216 -1.866 -1.951", "H -1.035 1.980 -2.325", "H -1.669 -0.580 -0.319", "H -0.739 -1.191 -3.284", "H -2.459 -2.842 -0.205", "H -3.421 -2.045 -1.119", "H -0.940 1.514 2.606"]}, "notes_on_the_results": {"doubts": ["For saddle 3: the surface is so flat that the vibrations don't confirm it as a saddle."]}, "run_times": ["search by a learned potential (OrbMol-v2) plus a model of solvation (26 atoms): 771 s on 32 vCPUs (AMD EPYC).", "convergence of saddles, with the descents to their ends, by B3LYP-D4 in C-PCM water, in PySCF, 8 runs (26 atoms): 483 to 1,034 s each on 16 vCPUs (AMD EPYC, Intel Xeon).", "relaxation of the lowest candidates by B3LYP-D4 in C-PCM water, in PySCF, 10 runs (26 atoms): 102 to 600 s each on 16 vCPUs (AMD EPYC, Intel Xeon).", "search by a learned potential (OrbMol-v2) plus a model of solvation, 6 runs (11 to 26 atoms): 124 to 1,552 s each on 16 vCPUs (AMD EPYC, Intel Xeon).", "vibrations by B3LYP-D4 in C-PCM water, in PySCF, 10 runs (26 atoms): 535 to 1,104 s each on 32 vCPUs (AMD EPYC, Intel Xeon).", "def2-TZVPD single points in PySCF, in four functionals in SMD water, and in ωB97M-V also in C-PCM and a vacuum, 16 runs (26 atoms): 722 to 1,111 s each on 8 vCPUs (AMD EPYC, Intel Xeon).", "relaxation of the lowest candidates by B3LYP-D4 in C-PCM water, in PySCF (15 atoms): 236 s on 8 vCPUs (AMD EPYC).", "vibrations by B3LYP-D4 in C-PCM water, in PySCF (15 atoms): 231 s on 16 vCPUs (AMD EPYC).", "relaxation of the lowest candidates by B3LYP-D4 in C-PCM water, in PySCF, 4 runs (2 to 11 atoms): 16 to 324 s each on 4 vCPUs (AMD EPYC).", "vibrations by B3LYP-D4 in C-PCM water, in PySCF, 4 runs (2 to 11 atoms): 7 to 170 s each on 4 vCPUs (AMD EPYC).", "search by a learned potential (OrbMol-v2) plus a model of solvation, 3 runs (2 to 9 atoms): 9 to 208 s each on 4 vCPUs (AMD EPYC).", "def2-TZVPD single points in PySCF, in four functionals in SMD water, and in ωB97M-V also in C-PCM and a vacuum, 5 runs (2 to 15 atoms): 9 to 328 s each on 4 vCPUs (AMD EPYC, Intel Xeon)."]}